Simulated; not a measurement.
{"formula": "AgAl(SO4)2", "space_group": "C2/m", "property": "large polarons", "method": {"name": "r²SCAN, by Fröhlich's model and Feynman's solution of it, from the band masses, the Born charges and the vibrations at Γ", "program": "dft", "known_error": "In our tests on six simple semiconductors and halides, the electrons' coupling lay within 20% of the value that follows from measurements in five (listed by Devreese, arXiv:cond-mat/0004497) and was half of it in CuCl (whose measured phonon we took from memory), and holes, edges of d or f bands and compounds of Pb, Bi or Po weren't tested."}, "notes": ["Masses are in electron masses, at the polar phonons' energy from each band edge, and α is the Fröhlich coupling. The model leaves out short-range forces, which can trap a carrier whatever its α.", "Here k is in the reciprocal vectors of the cell that is given.", "The remaining notes are on the crystal's structure and ground state.", "r²SCAN puts Cu's and Ag's filled d levels too high, so such a compound's gap is typically 0.8 to 1.5 eV too narrow, and can close."], "caution": "Some of these results are doubtful; see the notes after them.", "values": {"electron_frohlich_coupling": 3.55, "electron_polaron_binding_meV": 183, "electron_polaron_mass_m_e": 1.4, "hole_frohlich_coupling": 9.9, "hole_polaron_binding_meV": null, "hole_polaron_mass_m_e": null, "mean_longitudinal_polar_phonon_meV": 49}, "structure": {"cell": {"a": 7.917, "b": 5.048, "c": 7.249, "beta": 88.93}, "sites": [["Ag", "2a", 0, 0, 0], ["Al", "2c", 0, 0, 0.5], ["S", "4i", 0.3564, 0, 0.29], ["O", "4i", 0.2275, 0, 0.4394], ["O", "4i", 0.2888, 0, 0.1065], ["O", "8j", 0.0347, 0.2613, 0.6851]], "relaxed_in": "r²SCAN", "starting_structure": "a calculated one, made by putting other elements into a structure from the Materials Project or the Crystallography Open Database and relaxing it with the learned potential PET-OMat"}, "ground_state": {"method": "r²SCAN", "program": "dft", "energy_above_hull_meV_per_atom": 5, "magnetic_order": "none"}, "notes_on_the_results": {"notes": ["ε∞ is 2.68 and ε₀ is 7.53, and 1/ε∞ − 1/ε₀, as a mean over directions, is 0.237. The longitudinal polar modes that screen most lie between 7 and 157 meV. One mean stands for them only roughly.", "Electrons, at Γ: the conductivity mass is 0.62, and α uses ⟨√m⟩² = 0.62. Summed over the polar modes, α is 3.55, and with a mean phonon of 49 meV the length √(ħ/2mω) is 11.2 Å. The polaron is bound by 183 meV, and its mass is 1.4.", "Holes, at a point near k = (1, 0.3, 0.5): the conductivity mass is 4.1, and α uses ⟨√m⟩² = 4.7. Summed over the polar modes, α is 9.90, and with a mean phonon of 49 meV the length √(ħ/2mω) is 4.1 Å. The polaron is bound by 649 meV, and its mass is 860. With the band's anisotropy, the coupling is taken to add to the polaron's mass as α = 11.30 would in a round band. By direction and band, the masses run from about 2.1 to 8.4 or more, so one mass stands for them only roughly. The polaron's binding and mass count as no value, since so strongly coupled a carrier may well trap itself and hop, which a large polaron's model doesn't describe."]}, "run_times": {"this_property": ["r²SCAN DFPT Γ-point phonons, permittivity and Born charges with their ground state (12 atoms, 60 k-points, further k-points of its own for the field's response): 19 s on 16 vCPUs (AMD EPYC).", "r²SCAN single point with band energies (12 atoms, 60 k-points, bands at 105 k-points): 11 s on 4 vCPUs (Intel Xeon).", "r²SCAN single point with band energies (12 atoms, 60 k-points, bands at 196 k-points): 11 s on 16 vCPUs (AMD EPYC).", "Together these used 8.7 vCPU-minutes."]}}